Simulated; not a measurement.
{"formula": "LiSn2SeS3", "space_group": "R-3m", "property": "band gap", "method": {"name": "HSE06, without phonons or spin–orbit coupling, but for the values that name the coupling", "program": "dft", "known_error": "In our tests HSE06 closed several narrow gaps, of up to 0.3 eV, and an optical one of 0.75 eV. A zero can also be false where the real crystal has a lower symmetry."}, "notes": ["The calculation keeps the crystal's symmetry, so it could miss a gap that needs orbitals or charges to order, or atoms to pair."], "structure": {"cell": {"a": 7.66, "c": 19.32}, "sites": [["Li", "6c", 0, 0, 0.3918], ["Sn", "3a", 0, 0, 0], ["Sn", "9d", 0.5, 0, 0.5], ["Se", "6c", 0, 0, 0.2505], ["S", "18h", 0.1595, 0.8405, 0.0928]], "relaxed_in": "r²SCAN", "starting_structure": "a calculated one from the Alexandria database"}, "values": {"band_gap_eV": 0.0, "band_gap_with_spin_orbit_eV": 0.0}, "ground_state": {"method": "r²SCAN", "program": "dft", "energy_above_hull_meV_per_atom": 48, "band_gap_eV": 0.0, "band_gap_with_spin_orbit_eV": 0.0, "magnetic_order": "none"}, "notes_on_the_results": {"notes": ["When HSE06 is made self-consistent with spin–orbit coupling, there is still no gap."]}, "run_times": {"this_property": ["HSE06 single point with band energies (14 atoms, 4×4×4 k-mesh, bands at 1 k-point): 46 s on 16 vCPUs (Intel Xeon).", "r²SCAN+SOC single point with band energies (14 atoms, 108 k-points, with a search for the band edges over many further k-points): 35 s on 16 vCPUs (Intel Xeon).", "HSE06+SOC single point with band energies (14 atoms, 4×4×4 k-mesh, bands at 2 k-points): 5.2 min on 32 vCPUs (Intel Xeon).", "Together these used 3.1 vCPU-hours."]}}